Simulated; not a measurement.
{"formula": "Ba12PdPt5", "space_group": "C2/m", "property": "electric field gradients and quadrupole couplings", "method": {"name": "r²SCAN+rVV10", "program": "our DFT code", "known_error": "These runs use's own PAW data, which differ from the ground state's."}, "notes": ["The gradients are for atoms at rest. Vzz is the tensor's principal value of largest size. A coupling is the size of eQVzz/h, for the isotope's tabulated quadrupole moment Q (Stone, IAEA, INDC(NDS)-0833, 2021). A site's number counts its element's sites in the structure's order.", "Spin–orbit coupling is left out, which can move the gradients at and beside Pt. In our tests it moved some heavy elements' by next to nothing, and Bi's in Bi₂Se₃ by over half."], "caution": "Some of these results are doubtful; see the notes after them.", "structure": {"cell": {"a": 7.877, "b": 13.639, "c": 15.149, "beta": 99.94}, "sites": [["Ba", "4i", 0.1292, 0, 0.3873], ["Ba", "4i", 0.2993, 0, 0.8866], ["Ba", "8j", 0.1295, 0.3334, 0.388], ["Ba", "8j", 0.2062, 0.1685, 0.1133], ["Pd", "2a", 0, 0, 0], ["Pt", "2d", 0, 0.5, 0.5], ["Pt", "4g", 0, 0.3333, 0], ["Pt", "4h", 0, 0.1665, 0.5]], "relaxed_in": "r²SCAN+rVV10", "starting_structure": "a calculated one from the Alexandria database"}, "values": {"sites": {"Ba1": {"Vzz_1e21_V_per_m2": null}, "Ba2": {"Vzz_1e21_V_per_m2": 0.63, "asymmetry": 0.67, "isotope": "137Ba", "quadrupole_coupling_size_MHz": 3.62, "highest_NQR_line_MHz": 1.94}, "Ba3": {"Vzz_1e21_V_per_m2": null}, "Ba4": {"Vzz_1e21_V_per_m2": 0.61, "asymmetry": 0.84, "isotope": "137Ba", "quadrupole_coupling_size_MHz": 3.5, "highest_NQR_line_MHz": 1.94}, "Pd": {"Vzz_1e21_V_per_m2": -1.18, "asymmetry": 0.01, "isotope": "105Pd", "quadrupole_coupling_size_MHz": 18.8, "highest_NQR_line_MHz": 5.64}, "Pt1": {"Vzz_1e21_V_per_m2": -2.25, "asymmetry": 0.16, "Vzz_axis": "at 61° to its shortest bond (to Ba)"}, "Pt2": {"Vzz_1e21_V_per_m2": -2.54, "asymmetry": 0.03, "Vzz_axis": "at 57° to its shortest bond (to Ba)"}, "Pt3": {"Vzz_1e21_V_per_m2": -2.25, "asymmetry": 0.06, "Vzz_axis": "at 56° to its shortest bond (to Ba)"}}}, "ground_state": {"method": "r²SCAN+rVV10", "program": "our DFT code", "energy_above_hull_meV_per_atom": 1, "magnetic_order": "none"}, "notes_on_the_results": {"notes": ["In 10²¹ V/m², Vzz comes out as +0.18 (asymmetry 0.37) at Ba1 and +0.12 (asymmetry 0.35) at Ba3. That isn't given as a value, since it changes much with the k-points.", "At Pt1, a coarser mesh of k-points changes the gradient by 10%.", "At Pt2, a coarser mesh of k-points changes the gradient by 14%.", "At Pt3, a coarser mesh of k-points changes the gradient by 9%.", "By Löwdin's projections in our DFT code, Pt1's d orbitals hold 9.20 electrons, and dxy + dx²−y² − (dxz + dyz)/2 − dz² is −0.01, with z along the axis of Vzz; Pt2's d orbitals hold 9.19 electrons, and dxy + dx²−y² − (dxz + dyz)/2 − dz² is 0.00, with z along the axis of Vzz; Pt3's d orbitals hold 9.20 electrons, and dxy + dx²−y² − (dxz + dyz)/2 − dz² is −0.01, with z along the axis of Vzz. These counts move charge from anions to cations, so they compare only between sites with like neighbours, and to about 0.03 electron. A positive imbalance makes Vzz more positive, but uneven p orbitals, which aren't counted, often outweigh it.", "The gradient at Pd, Pt1, Pt2 and Pt3 is what is left of large parts that cancel. In our repeats of gradients over 0.3 × 10²¹ V/m² that passed our other checks, our DFT code's and VASP's sizes differed by over a quarter at 3 of 36 sites of Pd.", "At Ba2, Ba4 and Pd, a coarser mesh of k-points may change the gradient by up to a quarter, or by 0.04 × 10²¹ V/m² where it is small.", "We haven't compared a gradient at Pt1, Pt2 and Pt3 with measurement, so the known error doesn't cover it.", "Where the asymmetry is near 1, Vzz's sign and axis say little."]}, "run_times": {"this_property": ["Our DFT code, r²SCAN+rVV10 single point with electric field gradients (18 atoms, 256 k-points): 39 s on 16 vCPUs (Intel Xeon).", "Our DFT code, r²SCAN+rVV10 single point with electric field gradients on a coarser k-mesh as a check (18 atoms, 135 k-points): 4.2 min on 4 vCPUs (Intel Xeon).", "Our DFT code, r²SCAN+rVV10 single point (18 atoms, 147 k-points): 55 s on 16 vCPUs (AMD EPYC).", "Together these used 42 vCPU-minutes."]}}